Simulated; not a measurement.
{"formula": "La2NSe", "space_group": "R3m", "property": "magnetic ground state among collinear orders", "method": {"name": "r²SCAN", "program": "dft", "known_error": "On metals with no moment on V to Ni or in an f shell in our tests, it told rightly whether a magnet has a net moment or is an antiferromagnet in 4 of 7, gave moments to 7 of 18 that have no magnetic order, and made weak magnets' moments several times too large. Its competing phases and elements may have used any of our builds. Put on one zero, their energies agreed within 0.13 meV per atom in nine of ten, but about one magnetic run in fifty ended in another state."}, "notes": ["The moments are spins alone, and a site's is that within a sphere whose radius is about 0.4 of its atom's shortest bond.", "A label such as La1 counts that element's sites, in the structure's order.", "The polarisation is averaged over about 0.1 eV.", "r²SCAN can give a metal moments that are too large, or that the real one lacks, and can choose the wrong order."], "caution": "Some of these results are doubtful; see the notes after them.", "values": {"magnetic_order": "ferromagnetic", "kind_of_order_is_decided_in_this_method": false, "net_moment_μB_per_formula_unit": 0.82, "magnetisation_T": 0.1, "site_moments_μB": {"La1": 0.17, "La2": 0.07, "N": -0.03}, "spin_polarisation_at_fermi_level_percent": 7, "list_of_orders": [{"order": "parallel spins", "energy_meV_per_magnetic_atom": 0}, {"order": "spins opposed in all of the La1–La1 pairs at 7.40 Å", "energy_meV_per_magnetic_atom": 5.2}, {"order": "no moments", "energy_meV_per_magnetic_atom": 70}]}, "structure": {"cell": {"a": 3.91, "c": 21.151}, "sites": [["La", "3a", 0, 0, 0], ["La", "3a", 0, 0, 0.2004], ["N", "3a", 0, 0, 0.5925], ["Se", "3a", 0, 0, 0.7661]], "relaxed_in": "r²SCAN", "starting_structure": "a calculated one from the Alexandria database"}, "ground_state": {"method": "r²SCAN", "program": "dft", "energy_above_hull_meV_per_atom": 65}, "notes_on_the_results": {"notes": ["By their coarse meshes of k-points, the list's energies can be several meV off.", "Another structure of this formula, one from Alexandria in space group R-3m, lies 48 meV per atom below the crystal.", "The magnetic order is undecided, since the lowest states are too close to rank with confidence. One of them has opposed spins and no net moment, and the values are for another.", "This is the lowest state found from five collinear starts. The list's distances and energies, per magnetic atom, are from rougher runs with fewer k-points, on the structure relaxed from parallel spins. With the two compared states relaxed and with the full k-points, the best other state lies 0.4 meV per magnetic atom higher. Most of the moment lies outside the spheres of the atoms that count as magnetic, so these energies aren't couplings between those atoms' spins. The atoms that count as magnetic here are half of the La."]}}